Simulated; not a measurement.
{"material": "amorphous SiO₂/largely crystalline HfO₂ with an oxide layer of Tl, at 10.9×10¹⁴ cations/cm²", "family": "thinner and thicker dipole layers between amorphous silica and largely crystalline hafnia", "design": {"dopant": "Tl", "codopant": null, "share": 50, "cations": 12}, "added_cations_1e14_per_cm2": {"Tl": 10.88}, "method": "Learned potentials made this structure. NEP89 quenched the two films, and PET-MAD relaxed them, and then, with every mass set to 25 u, melted the middle of the stack at 5000 K, held it at 3200 K for 4.5 ps, cooled it to 1400 K in 9 ps and then to 100 K, and relaxed it. r²SCAN at 500 eV (PAW, Γ point, dipole correction) then relaxed it for up to 12 steps, towards 0.12 eV/Å. Atoms tagged 0 stayed where the potentials put them, and those tagged 2 moved as one body. The undoped stacks' and crystalline oxides' values were calculated beforehand in the DFT code, with the same PAW files. A threshold shift is the vacuum step of a blank, which is the same stack with a layer of HfO₂, less this stack's. The blank's layer has as many cations as this one. What HSE06 adds to the blank is taken from a blank with eight. No cell was tested for whether bonds still join the silica to the hafnia.", "check_against_measurements": "At this dose the method failed its check. With La, Al and Y, mean shifts from the blank were 0.37 V off, where predicting no shift gives 0.29, though the three came out in the measured order. From the stack with no layer, which wasn't the check's zero, they were 0.20 V off. The measured values were interpolated or scaled from other doses, and the other elements and quantities are unchecked at this one. No measured shift was compared for Tl.", "limits": "There is no silicon channel, gate metal or fixed charge, and the layer was put at the interface by hand. The potentials have no explicit long-range electrostatics. PET-MAD's energies favour large dipoles more than r²SCAN's do, so it probably exaggerates differences between layers. The slab's free faces can set its gap. The melt's height is fixed by an assumed volume for each oxide, which the added thickness mostly repeats.", "note": "This is one small glass. Its step scatters from glass to glass by 0.6 to 1.2 V, depending on the layer, so only the mean of many is a prediction. A state's shares are as the DFT code divides it among the atoms, and another division would give other shares.", "zero_of_the_shifts": "The blank only adds HfO₂ to HfO₂, which should shift nothing, yet its vacuum step lies 0.41 ± 0.05 V from that of the stack with no layer, for an unknown cause. So the zero of these shifts is unsure by about that much, and those from the blank were mostly more negative than the measured ones.", "threshold_shift_of_all_cells_V": {"mean": -1.462, "standard_error": 0.076, "cells": 119, "mean_from_the_stack_with_no_layer": -1.042}, "r2SCAN": {"vacuum_step_hafnia_less_silica_eV": -1.009, "slab_gap_eV": 2.624, "highest_filled_state_shares": {"O": 0.51, "Si": 0.01, "Hf": 0.02, "Tl": 0.46}, "lowest_empty_state_shares": {"O": 0.25, "Si": 0.01, "Hf": 0.01, "Tl": 0.73}, "threshold_shift_V": -0.444, "largest_force_left_eV_per_angstrom": 0.1, "dopants": {"Tl": {"effective_coordination_number": 3.22, "oxygen_bond_angstrom": 2.598, "share_of_its_oxygens_on_Si": 0.48, "share_of_its_oxygens_on_Hf": 0.73}}, "Si_O_Si_bridges": 42, "oxygens_on_one_Si": 12, "O_O_bonds": 0}, "structure_from_the_learned_potentials": {"cell_angstrom": [10.5, 10.5, 30.0], "elements": "O Si O Si O O Si Si O Si O Si O O O O Si O O O O Si Si O O O Si O O O O O Si O O O O Si O O O O Si O O Si Si Si O O O Si O O Si O O O O O O Si Si O O O O O Si Si Si Si O O O O O Hf O Hf O Hf O O O O Hf O O O Hf O O O Hf Hf O O O O O Hf O O O Hf O O O O O Hf Hf Hf Hf Hf Hf O O Hf O O O O Hf Hf O Hf O O Hf O Hf O O O O Hf Hf Hf O O O O O Tl Tl Tl O Tl Tl O Tl Tl Tl Tl O Tl Tl O Tl O", "tags": "110001111000001110101000011001101010100010010100000011001001111111111100121211121111221212211211111221221222122112122122212212122222111122121211111111111111111111", "positions_angstrom": [[3.598, 2.24, 19.025], [7.469, 3.706, 10.589], [5.775, 4.204, 5.305], [0.482, 7.724, 5.948], [7.397, 4.171, 7.315], [3.117, 3.688, 9.634], [5.385, 0.087, 10.451], [4.776, 4.719, 17.2], [6.919, 3.227, 12.005], [7.151, 4.893, 5.868], [1.87, 5.605, 8.184], [2.647, 4.184, 8.194], [4.549, 8.046, 6.206], [10.038, 4.964, 7.18], [7.1, 2.653, 9.407], [6.958, 5.162, 10.07], [6.318, 6.544, 9.609], [0.224, 9.252, 5.404], [7.55, 7.674, 9.529], [6.677, 8.81, 7.319], [4.724, 1.561, 10.116], [1.114, 0.074, 5.856], [10.056, 5.0, 5.548], [2.691, 8.866, 8.109], [0.391, 0.531, 7.225], [1.086, 4.327, 11.263], [2.398, 4.228, 12.2], [0.072, 7.45, 7.524], [1.223, 1.496, 5.075], [10.221, 5.984, 9.71], [2.065, 1.395, 9.973], [8.544, 4.627, 5.044], [2.713, 8.898, 9.726], [0.797, 4.043, 5.068], [3.177, 2.78, 11.953], [3.434, 2.932, 5.36], [6.664, 10.189, 9.486], [5.918, 7.465, 6.837], [4.088, 4.281, 7.458], [10.306, 6.548, 5.066], [4.043, 7.684, 12.976], [8.363, 1.619, 7.41], [0.286, 5.98, 8.204], [0.349, 0.756, 12.001], [2.669, 10.062, 5.91], [7.337, 6.377, 17.593], [9.507, 0.617, 8.032], [7.537, 9.067, 8.665], [5.611, 6.534, 8.13], [2.092, 7.518, 5.896], [8.942, 9.605, 8.137], [4.738, 3.371, 6.262], [9.101, 3.816, 10.711], [9.962, 0.992, 9.551], [7.131, 2.637, 7.799], [1.788, 3.089, 7.322], [9.681, 5.914, 12.299], [5.706, 2.26, 7.032], [6.842, 6.506, 5.9], [8.633, 5.836, 16.746], [4.089, 9.621, 10.187], [0.753, 0.591, 10.478], [3.871, 6.926, 11.576], [5.296, 6.98, 10.768], [3.487, 5.374, 11.877], [2.736, 7.479, 10.525], [5.913, 0.024, 11.955], [1.279, 9.54, 10.185], [3.32, 2.286, 10.397], [10.137, 5.014, 11.051], [1.808, 2.898, 5.684], [3.081, 8.616, 6.544], [4.884, 10.447, 16.977], [2.017, 9.032, 24.952], [5.464, 0.406, 21.258], [5.517, 9.03, 24.948], [9.028, 0.144, 21.311], [0.32, 6.249, 20.775], [7.431, 5.674, 19.055], [3.768, 2.633, 24.514], [2.074, 5.395, 21.146], [2.343, 4.004, 19.406], [7.218, 0.402, 18.82], [1.51, 3.378, 17.725], [3.77, 4.102, 23.123], [7.269, 4.101, 23.132], [3.562, 1.146, 20.747], [2.026, 6.589, 24.896], [1.846, 0.08, 21.29], [0.267, 4.105, 23.135], [7.266, 2.628, 24.518], [9.027, 5.466, 21.31], [6.51, 2.763, 19.772], [9.016, 6.588, 24.903], [7.045, 2.18, 17.764], [10.498, 1.687, 20.92], [5.557, 3.309, 17.086], [3.718, 4.813, 15.974], [0.202, 0.715, 19.211], [2.021, 3.781, 24.944], [7.271, 1.376, 22.932], [7.362, 4.422, 20.594], [3.775, 6.63, 22.938], [0.26, 1.379, 22.937], [1.991, 4.216, 13.731], [5.52, 5.22, 23.42], [0.265, 9.351, 23.138], [7.27, 6.629, 22.941], [1.843, 2.632, 20.819], [3.766, 9.35, 23.131], [9.015, 3.78, 24.952], [3.265, 0.874, 17.459], [1.956, 3.723, 15.64], [3.768, 7.882, 24.525], [6.663, 9.691, 16.741], [0.267, 7.884, 24.532], [9.017, 5.22, 23.428], [3.396, 10.204, 19.384], [5.518, 1.336, 24.884], [7.267, 7.881, 24.528], [3.766, 1.376, 22.932], [1.832, 9.966, 17.424], [7.269, 9.348, 23.134], [5.519, 6.586, 24.898], [1.42, 9.681, 19.378], [0.266, 2.632, 24.522], [5.711, 5.142, 21.32], [5.518, 10.464, 23.415], [0.269, 6.631, 22.946], [9.015, 9.032, 24.956], [2.016, 10.468, 23.421], [5.515, 3.778, 24.945], [10.13, 4.468, 17.331], [7.446, 0.953, 16.213], [8.717, 3.132, 17.893], [0.546, 7.962, 19.86], [2.015, 1.34, 24.889], [9.016, 10.468, 23.422], [7.309, 1.115, 20.713], [2.02, 5.221, 23.422], [10.442, 3.285, 15.683], [9.013, 1.338, 24.895], [2.743, 1.866, 15.793], [5.889, 5.921, 16.943], [7.336, 7.991, 17.687], [10.025, 7.133, 15.014], [10.101, 0.938, 16.58], [6.168, 6.765, 13.992], [0.968, 5.635, 16.22], [1.322, 10.441, 13.944], [8.067, 0.895, 12.737], [8.791, 2.724, 20.875], [4.292, 7.01, 20.517], [9.57, 8.21, 11.434], [7.634, 8.055, 20.667], [8.61, 4.126, 13.904], [0.4, 5.021, 19.196], [5.187, 2.872, 13.764], [2.88, 7.249, 16.013], [6.395, 8.893, 15.005], [4.512, 9.95, 13.804], [3.942, 4.982, 18.586]]}, "structure_after_r2SCAN": {"cell_angstrom": [10.5, 10.5, 30.0], "elements": "O Si O Si O O Si Si O Si O Si O O O O Si O O O O Si Si O O O Si O O O O O Si O O O O Si O O O O Si O O Si Si Si O O O Si O O Si O O O O O O Si Si O O O O O Si Si Si Si O O O O O Hf O Hf O Hf O O O O Hf O O O Hf O O O Hf Hf O O O O O Hf O O O Hf O O O O O Hf Hf Hf Hf Hf Hf O O Hf O O O O Hf Hf O Hf O O Hf O Hf O O O O Hf Hf Hf O O O O O Tl Tl Tl O Tl Tl O Tl Tl Tl Tl O Tl Tl O Tl O", "tags": "110001111000001110101000011001101010100010010100000011001001111111111100121211121111221212211211111221221222122112122122212212122222111122121211111111111111111111", "positions_angstrom": [[3.193, 2.674, 19.099], [7.44, 3.706, 10.602], [5.775, 4.204, 5.305], [0.482, 7.724, 5.948], [7.397, 4.171, 7.315], [3.117, 3.696, 9.639], [5.381, 0.088, 10.464], [4.397, 5.181, 17.266], [6.887, 3.227, 12.021], [7.151, 4.893, 5.868], [1.87, 5.605, 8.184], [2.647, 4.184, 8.194], [4.549, 8.046, 6.206], [10.038, 4.964, 7.18], [7.083, 2.661, 9.406], [6.921, 5.166, 10.094], [6.298, 6.55, 9.619], [0.224, 9.252, 5.404], [7.531, 7.678, 9.532], [6.677, 8.81, 7.319], [4.706, 1.582, 10.237], [1.114, 0.074, 5.856], [10.056, 5.0, 5.548], [2.691, 8.866, 8.109], [0.391, 0.531, 7.225], [1.065, 4.402, 11.248], [2.34, 4.333, 12.234], [0.072, 7.45, 7.524], [1.223, 1.496, 5.075], [10.186, 5.995, 9.69], [2.036, 1.447, 10.113], [8.544, 4.627, 5.044], [2.691, 8.934, 9.72], [0.797, 4.043, 5.068], [3.154, 2.899, 12.016], [3.434, 2.932, 5.36], [6.65, 10.199, 9.477], [5.918, 7.465, 6.837], [4.088, 4.281, 7.458], [10.306, 6.548, 5.066], [4.001, 7.867, 12.925], [8.363, 1.619, 7.41], [0.286, 5.98, 8.204], [0.229, 0.712, 12.021], [2.669, 10.062, 5.91], [6.942, 6.834, 17.671], [9.507, 0.617, 8.032], [7.537, 9.067, 8.665], [5.611, 6.534, 8.13], [2.092, 7.518, 5.896], [8.942, 9.605, 8.137], [4.738, 3.371, 6.262], [9.074, 3.829, 10.711], [9.962, 1.019, 9.539], [7.131, 2.637, 7.799], [1.788, 3.089, 7.322], [9.611, 5.953, 12.266], [5.706, 2.26, 7.032], [6.842, 6.506, 5.9], [8.258, 6.295, 16.851], [4.072, 9.651, 10.17], [0.712, 0.608, 10.515], [3.844, 7.009, 11.579], [5.267, 7.003, 10.767], [3.446, 5.479, 11.964], [2.709, 7.515, 10.514], [5.922, -0.058, 11.963], [1.262, 9.582, 10.169], [3.306, 2.337, 10.481], [10.094, 5.044, 11.036], [1.808, 2.898, 5.684], [3.081, 8.616, 6.544], [4.438, 10.771, 17.029], [1.575, 9.506, 25.018], [5.03, 0.877, 21.322], [5.075, 9.504, 25.014], [8.592, 0.61, 21.375], [-0.103, 6.692, 20.83], [6.99, 6.128, 19.13], [3.326, 3.107, 24.581], [1.658, 5.857, 21.199], [1.943, 4.464, 19.468], [6.805, 0.863, 18.879], [1.137, 3.865, 17.768], [3.328, 4.576, 23.19], [6.827, 4.575, 23.199], [3.124, 1.592, 20.814], [1.584, 7.063, 24.963], [1.382, 0.544, 21.351], [-0.175, 4.579, 23.202], [6.825, 3.102, 24.585], [8.597, 5.934, 21.372], [6.12, 3.23, 19.822], [8.575, 7.062, 24.97], [6.675, 2.656, 17.834], [10.07, 2.14, 20.98], [5.187, 3.775, 17.146], [3.329, 5.256, 16.049], [-0.237, 1.17, 19.26], [1.579, 4.255, 25.01], [6.829, 1.85, 22.999], [6.934, 4.892, 20.681], [3.334, 7.105, 23.004], [-0.182, 1.853, 23.004], [1.852, 4.347, 13.741], [5.078, 5.694, 23.487], [-0.177, 9.825, 23.205], [6.828, 7.103, 23.008], [1.407, 3.093, 20.865], [3.324, 9.824, 23.198], [8.573, 4.254, 25.018], [2.869, 1.251, 17.558], [1.618, 4.108, 15.683], [3.327, 8.356, 24.591], [6.26, 10.145, 16.807], [-0.175, 8.358, 24.598], [8.575, 5.695, 23.494], [2.95, 10.641, 19.474], [5.076, 1.811, 24.95], [6.825, 8.355, 24.595], [3.324, 1.85, 22.999], [1.407, 10.375, 17.501], [6.827, 9.822, 23.2], [5.077, 7.06, 24.964], [0.959, 10.131, 19.451], [-0.176, 3.107, 24.588], [5.261, 5.59, 21.385], [5.076, 10.938, 23.481], [-0.173, 7.105, 23.013], [8.573, 9.506, 25.022], [1.574, 10.942, 23.487], [5.073, 4.253, 25.011], [9.775, 4.912, 17.367], [7.004, 1.419, 16.271], [8.37, 3.562, 17.9], [0.1, 8.41, 19.946], [1.574, 1.815, 24.955], [8.574, 10.942, 23.488], [6.876, 1.576, 20.774], [1.578, 5.695, 23.488], [10.104, 3.709, 15.704], [8.571, 1.812, 24.962], [2.38, 2.266, 15.899], [5.504, 6.386, 16.991], [6.958, 8.451, 17.754], [9.606, 7.614, 15.168], [9.698, 1.375, 16.557], [6.081, 7.21, 14.057], [0.577, 6.078, 16.201], [1.154, 10.734, 14.101], [7.952, 1.0, 12.882], [8.374, 3.191, 20.949], [3.863, 7.452, 20.576], [9.482, 8.248, 11.48], [7.24, 8.557, 20.71], [8.36, 4.504, 13.895], [-0.003, 5.485, 19.236], [5.067, 3.123, 13.953], [2.539, 7.664, 15.995], [6.052, 9.339, 15.058], [4.292, 10.199, 13.646], [3.56, 5.43, 18.654]]}, "run_times": ["melt and quench of 2 cells with the learned potential PET-MAD, 64 runs (162 atoms): 2,665 to 5,609 s each on 4 vCPUs (AMD EPYC, Intel Xeon).", "r²SCAN relaxation, 119 runs (162 atoms): 107 to 829 s each on 16 vCPUs (AMD EPYC, Intel Xeon).", "HSE06 single point, 4 runs (162 atoms): 426 to 900 s each on 16 vCPUs (AMD EPYC, Intel Xeon)."]}